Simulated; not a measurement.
{"formula": "C13H10BrNO", "space_group": "P2_1", "property": "electric field gradients and quadrupole couplings", "method": {"name": "r²SCAN+rVV10", "program": "dft", "known_error": "In our tests on 74 crystals, 83 quadrupole couplings of various elements lay typically 10% from the measured ones, and within 25% four times in five, though small ones can be far off."}, "notes": ["The gradients are for atoms at rest. Vzz is the tensor's principal value of largest size. A coupling is the size of eQVzz/h, for the isotope's tabulated quadrupole moment Q (Stone, IAEA, INDC(NDS)-0833, 2021). A site's number counts its element's sites in the structure's order.", "Our tests had no ²H, and no ¹⁴N in a molecule. Where water or a CH₃, NH₃ or NH₄ group turns, a measured coupling is an average, and can be far smaller.", "The remaining notes are on the crystal's structure and ground state.", "In a crystal of molecules, the gap in r²SCAN+rVV10 was typically 35 to 45% narrower than by G₀W₀ in our tests."], "values": {"sites": {"C1": {"Vzz_1e21_V_per_m2": -2.55, "asymmetry": 0.61}, "C2": {"Vzz_1e21_V_per_m2": 2.34, "asymmetry": 0.09}, "C3": {"Vzz_1e21_V_per_m2": -3.52, "asymmetry": 0.65}, "C4": {"Vzz_1e21_V_per_m2": 3.9, "asymmetry": 0.25}, "C5": {"Vzz_1e21_V_per_m2": 2.49, "asymmetry": 0.12}, "C6": {"Vzz_1e21_V_per_m2": 2.33, "asymmetry": 0.24}, "C7": {"Vzz_1e21_V_per_m2": 1.59, "asymmetry": 0.46}, "C8": {"Vzz_1e21_V_per_m2": 3.18, "asymmetry": 0.25}, "C9": {"Vzz_1e21_V_per_m2": 3.11, "asymmetry": 0.08}, "C10": {"Vzz_1e21_V_per_m2": 1.96, "asymmetry": 0.35}, "C11": {"Vzz_1e21_V_per_m2": 3.48, "asymmetry": 0.08}, "C12": {"Vzz_1e21_V_per_m2": 2.34, "asymmetry": 0.12}, "C13": {"Vzz_1e21_V_per_m2": -3.5, "asymmetry": 0.28}, "H1": {"Vzz_1e21_V_per_m2": 2.63, "asymmetry": 0.09, "isotope": "2H", "quadrupole_coupling_size_MHz": 0.182, "highest_NQR_line_MHz": 0.14}, "H2": {"Vzz_1e21_V_per_m2": 2.85, "asymmetry": 0.07, "isotope": "2H", "quadrupole_coupling_size_MHz": 0.197, "highest_NQR_line_MHz": 0.151}, "H3": {"Vzz_1e21_V_per_m2": 2.83, "asymmetry": 0.07, "isotope": "2H", "quadrupole_coupling_size_MHz": 0.196, "highest_NQR_line_MHz": 0.15}, "H4": {"Vzz_1e21_V_per_m2": 2.86, "asymmetry": 0.08, "isotope": "2H", "quadrupole_coupling_size_MHz": 0.197, "highest_NQR_line_MHz": 0.152}, "H5": {"Vzz_1e21_V_per_m2": 2.87, "asymmetry": 0.07, "isotope": "2H", "quadrupole_coupling_size_MHz": 0.198, "highest_NQR_line_MHz": 0.152}, "H6": {"Vzz_1e21_V_per_m2": 2.87, "asymmetry": 0.06, "isotope": "2H", "quadrupole_coupling_size_MHz": 0.198, "highest_NQR_line_MHz": 0.152}, "H7": {"Vzz_1e21_V_per_m2": 2.9, "asymmetry": 0.07, "isotope": "2H", "quadrupole_coupling_size_MHz": 0.201, "highest_NQR_line_MHz": 0.154}, "H8": {"Vzz_1e21_V_per_m2": 2.89, "asymmetry": 0.07, "isotope": "2H", "quadrupole_coupling_size_MHz": 0.2, "highest_NQR_line_MHz": 0.153}, "H9": {"Vzz_1e21_V_per_m2": 2.23, "asymmetry": 0.25, "isotope": "2H", "quadrupole_coupling_size_MHz": 0.154, "highest_NQR_line_MHz": 0.125}, "H10": {"Vzz_1e21_V_per_m2": 2.85, "asymmetry": 0.06, "isotope": "2H", "quadrupole_coupling_size_MHz": 0.197, "highest_NQR_line_MHz": 0.151}, "O": {"Vzz_1e21_V_per_m2": 13.3, "asymmetry": 0.45, "isotope": "17O", "quadrupole_coupling_size_MHz": 8.22, "highest_NQR_line_MHz": 2.38}, "N": {"Vzz_1e21_V_per_m2": -7.61, "asymmetry": 0.07, "isotope": "14N", "quadrupole_coupling_size_MHz": 3.76, "highest_NQR_line_MHz": 2.88}, "Br": {"Vzz_1e21_V_per_m2": 73.2, "asymmetry": 0.08, "Vzz_axis": "towards a neighbouring C", "isotope": "79Br", "quadrupole_coupling_size_MHz": 546, "highest_NQR_line_MHz": 273}}}, "structure": {"cell": {"a": 3.829, "b": 10.492, "c": 13.041, "beta": 96.42}, "sites": [["C", "2a", 0.0241, 0, 0.1982], ["C", "2a", 0.0331, 0.5921, 0.7279], ["C", "2a", 0.1002, 0.0732, 0.374], ["C", "2a", 0.1311, 0.4388, 0.9743], ["C", "2a", 0.2207, 0.8912, 0.229], ["C", "2a", 0.2926, 0.9656, 0.4059], ["C", "2a", 0.2974, 0.462, 0.0767], ["C", "2a", 0.2888, 0.3675, 0.1525], ["C", "2a", 0.35, 0.8748, 0.3316], ["C", "2a", 0.3641, 0.0964, 0.7968], ["C", "2a", 0.3797, 0.0016, 0.7236], ["C", "2a", 0.4435, 0.3871, 0.252], ["C", "2a", 0.4715, 0.5786, 0.1033], ["H", "2a", 0.0115, 0.345, 0.9607], ["H", "2a", 0.1883, 0.6755, 0.7513], ["H", "2a", 0.1549, 0.2786, 0.1308], ["H", "2a", 0.2776, 0.82, 0.1731], ["H", "2a", 0.2213, 0.1842, 0.7783], ["H", "2a", 0.2477, 0.0167, 0.6466], ["H", "2a", 0.4003, 0.9529, 0.4856], ["H", "2a", 0.4293, 0.315, 0.3108], ["H", "2a", 0.3535, 0.638, 0.9671], ["H", "2a", 0.5021, 0.7905, 0.3549], ["O", "2a", 0.4825, 0.672, 0.0336], ["N", "2a", 0.1295, 0.5242, 0.9025], ["Br", "2a", 0.0037, 0.198, 0.4732]], "relaxed_in": "r²SCAN+rVV10", "starting_structure": "a measured one from the Crystallography Open Database"}, "ground_state": {"method": "r²SCAN+rVV10", "program": "dft", "energy_above_hull_meV_per_atom": 253, "magnetic_order": "none"}, "notes_on_the_results": {"notes": ["Among the atoms of Br, Vzz lies along 2 different directions.", "By Löwdin's projections, Br's p orbital along the axis of Vzz holds 1.21 electrons, and the two across it 1.94 each on average. These counts move charge from anions to cations, so they compare only between sites with like neighbours, and to about 0.03 electron. In our tests such counts followed large changes of a gradient, but not always those of about 10%."]}, "run_times": {"this_property": ["r²SCAN+rVV10 single point with electric field gradients (52 atoms, 90 k-points): 30 s on 16 vCPUs (Intel Xeon).", "r²SCAN+rVV10 single point (52 atoms, 90 k-points): 59 s on 16 vCPUs (Intel Xeon).", "Together these used 24 vCPU-minutes."]}}